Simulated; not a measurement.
{"formula": "ThReI", "space_group": "R-3m", "property": "band gap", "method": {"name": "HSE06, without phonons or spin–orbit coupling", "program": "dft", "known_error": "In our tests HSE06 closed several narrow gaps, of up to 0.3 eV, and an optical one of 0.75 eV. A zero can also be false where the real crystal has a lower symmetry."}, "notes": ["The calculation keeps the crystal's symmetry, so it could miss a gap that needs orbitals or charges to order, or atoms to pair."], "structure": {"cell": {"a": 4.22, "c": 36.149}, "sites": [["Th", "6c", 0, 0, 0.0566], ["Re", "6c", 0, 0, 0.3415], ["I", "6c", 0, 0, 0.2141]], "relaxed_in": "r²SCAN+rVV10", "starting_structure": "a calculated one from the Alexandria database"}, "values": {"band_gap_eV": 0.0, "band_gap_with_spin_orbit_eV": null}, "ground_state": {"method": "r²SCAN+rVV10", "program": "dft", "energy_above_hull_meV_per_atom": 0, "band_gap_eV": 0.0, "band_gap_with_spin_orbit_eV": 0.0, "magnetic_order": "none"}, "notes_on_the_results": {"notes": ["HSE06 with spin–orbit coupling wasn't run, since so plain a metal would have no gap with it either."]}, "run_times": {"this_property": ["HSE06 single point with band energies (6 atoms, 100 k-points, bands at 6 k-points): 28 s on 16 vCPUs (Intel Xeon).", "HSE06 single point (6 atoms, 100 k-points): 25 s on 16 vCPUs (Intel Xeon).", "Together these used 14 vCPU-minutes."]}}